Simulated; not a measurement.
{"material": "amorphous SiO₂/largely crystalline HfO₂ with an oxide layer of 75% Ti and 25% Nb", "family": "dipole layers between amorphous silica and largely crystalline hafnia", "design": {"dopant": "Ti", "codopant": "Nb", "share": 25}, "added_cations_1e14_per_cm2": {"Nb": 1.81, "Ti": 5.44}, "method": "Learned potentials made this structure. NEP89 quenched the two films, and PET-MAD relaxed them, and then, with every mass set to 25 u, melted the middle of the stack at 5000 K, held it at 3200 K for 4.5 ps, cooled it to 1400 K in 9 ps and then to 100 K, and relaxed it. r²SCAN at 500 eV (PAW, Γ point, dipole correction) then relaxed it for up to 12 steps, towards 0.12 eV/Å. Atoms tagged 0 stayed where the potentials put them, and those tagged 2 moved as one body. The undoped stacks' and crystalline oxides' values were calculated beforehand in the DFT code, with the same PAW files. A threshold shift is the vacuum step of a blank, which is the same stack with a layer of HfO₂, less this stack's.", "check_against_measurements": "This method missed its check: for six elements, differences between mean shifts were 0.32 V off, where 0.25 was allowed and predicting no change gives 0.44. That supports a large change's direction, and not its size. The other quantities are unchecked. No measured shift was compared for Nb. Measured with Ti alone, in other stacks: about +0.25 V for 1 nm of its oxide (Maeng et al., Applied Physics Letters 96, 082905, 2010).", "limits": "There is no silicon channel, gate metal or fixed charge, and the layer was put at the interface by hand. The potentials have no explicit long-range electrostatics. PET-MAD's energies favour large dipoles more than r²SCAN's do, so it probably exaggerates differences between layers. The slab's free faces can set its gap. The melt's height is fixed by an assumed volume for each oxide, which the added thickness mostly repeats.", "note": "This is one small glass. Its step scatters from glass to glass by 0.6 to 1.2 V, depending on the layer, so only the mean of many is a prediction. A state's shares are as the DFT code divides it among the atoms, and another division would give other shares.", "zero_of_the_shifts": "The blank only adds HfO₂ to HfO₂, which should shift nothing, yet its vacuum step lies 0.26 ± 0.05 V from that of the stack with no layer, for an unknown cause. So the zero of these shifts is unsure by about that much, and those from the blank were mostly more negative than the measured ones. This layer's mean shift is negative from the blank and positive from the stack with no layer, so the calculation doesn't show which way it moves a threshold.", "threshold_shift_of_all_cells_V": {"mean": -0.107, "standard_error": 0.066, "cells": 125, "mean_from_the_stack_with_no_layer": 0.155}, "r2SCAN": {"vacuum_step_hafnia_less_silica_eV": -1.803, "slab_gap_eV": 3.409, "highest_filled_state_shares": {"O": 0.93, "Si": 0.0, "Hf": 0.04, "Nb": 0.0, "Ti": 0.02}, "lowest_empty_state_shares": {"O": 0.23, "Si": 0.01, "Hf": 0.02, "Nb": 0.16, "Ti": 0.58}, "threshold_shift_V": 0.701, "largest_force_left_eV_per_angstrom": 0.116, "dopants": {"Nb": {"effective_coordination_number": 4.35, "oxygen_bond_angstrom": 1.915, "share_of_its_oxygens_on_Si": 0.22, "share_of_its_oxygens_on_Hf": 0.56}, "Ti": {"effective_coordination_number": 4.48, "oxygen_bond_angstrom": 1.877, "share_of_its_oxygens_on_Si": 0.36, "share_of_its_oxygens_on_Hf": 0.56}}, "Si_O_Si_bridges": 42, "oxygens_on_one_Si": 12, "O_O_bonds": 0}, "structure_from_the_learned_potentials": {"cell_angstrom": [10.5, 10.5, 29.0], "elements": "O Si O Si O O Si Si O Si O Si O O O O Si O O O O Si Si O O O Si O O O O O Si O O O O Si O O O O Si O O Si Si Si O O O Si O O Si O O O O O O Si Si O O O O O Si Si Si Si O O O O O Hf O Hf O Hf O O O O Hf O O O Hf O O O Hf Hf O O O O O Hf O O O Hf O O O O O Hf Hf Hf Hf Hf Hf O O Hf O O O O Hf Hf O Hf O O Hf O Hf O O O O Hf Hf Hf O O O O O Nb Nb O O Ti O O Ti O O O O O Ti O O O O Ti O Ti O O Ti", "tags": "1100011110000011101010000110011010101000100101000000110010011111111111001212111211112212122112111112212212221221121221222122121222221111221212111111111111111111111111111", "positions_angstrom": [[10.369, 9.887, 12.566], [7.382, 3.648, 10.668], [5.775, 4.204, 5.496], [0.482, 7.724, 6.139], [7.397, 4.171, 7.506], [2.724, 3.703, 9.939], [5.531, 0.243, 10.581], [4.438, 7.355, 12.015], [4.071, 5.954, 12.762], [7.151, 4.893, 6.059], [1.87, 5.605, 8.374], [2.647, 4.184, 8.385], [4.549, 8.046, 6.397], [10.038, 4.964, 7.371], [6.896, 2.577, 9.555], [7.043, 5.123, 10.146], [6.464, 6.554, 9.753], [0.224, 9.252, 5.595], [7.673, 7.646, 9.602], [6.677, 8.81, 7.51], [4.39, 9.748, 10.047], [1.114, 0.074, 6.047], [10.056, 5.0, 5.739], [2.691, 8.866, 8.3], [0.391, 0.531, 7.416], [1.307, 5.092, 11.709], [1.977, 3.672, 11.381], [0.072, 7.45, 7.715], [1.223, 1.496, 5.266], [10.179, 5.978, 9.888], [8.969, 1.528, 12.247], [8.544, 4.627, 5.235], [2.998, 8.956, 9.914], [0.797, 4.043, 5.259], [0.854, 2.509, 11.42], [3.434, 2.932, 5.55], [6.811, 10.282, 9.679], [5.918, 7.465, 7.028], [4.088, 4.281, 7.649], [10.306, 6.548, 5.257], [8.752, 6.42, 15.092], [8.363, 1.619, 7.601], [0.286, 5.98, 8.395], [6.546, 3.173, 11.947], [2.669, 10.062, 6.101], [9.103, 5.231, 14.038], [9.507, 0.617, 8.223], [7.537, 9.067, 8.856], [5.611, 6.534, 8.32], [2.092, 7.518, 6.087], [8.942, 9.605, 8.328], [4.738, 3.371, 6.453], [9.001, 3.526, 10.728], [9.843, 1.198, 9.708], [7.131, 2.637, 7.99], [1.788, 3.089, 7.513], [9.4, 5.758, 12.53], [5.706, 2.26, 7.223], [6.842, 6.506, 6.091], [3.361, 5.077, 15.107], [1.724, 9.654, 10.643], [9.818, 2.142, 11.013], [3.834, 4.607, 13.612], [5.693, 7.074, 11.051], [3.051, 3.506, 12.628], [6.162, 0.254, 12.096], [9.23, 2.706, 19.671], [0.576, 7.573, 11.778], [1.127, 9.05, 12.045], [0.076, 6.097, 11.464], [1.808, 2.898, 5.875], [3.081, 8.616, 6.735], [9.034, 0.184, 20.097], [2.008, 8.992, 23.761], [6.607, 7.834, 17.904], [5.509, 8.99, 23.757], [5.409, 8.041, 19.972], [0.222, 6.886, 19.59], [7.288, 0.038, 18.212], [3.759, 2.593, 23.323], [5.404, 2.593, 19.873], [3.698, 1.522, 19.636], [5.539, 0.17, 20.103], [3.653, 5.504, 17.913], [3.762, 4.062, 21.932], [7.261, 4.061, 21.941], [5.374, 3.984, 18.374], [2.017, 6.549, 23.706], [0.316, 8.249, 18.067], [0.258, 4.065, 21.944], [7.258, 2.588, 23.328], [4.862, 8.494, 13.103], [3.795, 0.109, 18.225], [9.008, 6.548, 23.712], [3.757, 6.875, 19.607], [0.231, 1.412, 19.657], [10.092, 1.259, 14.916], [8.901, 8.042, 19.597], [2.117, 5.41, 20.077], [2.012, 3.741, 23.753], [7.263, 1.336, 21.742], [5.492, 9.445, 18.415], [3.767, 6.591, 21.747], [0.251, 1.339, 21.746], [3.636, 2.955, 18.096], [5.511, 5.18, 22.229], [0.256, 9.311, 21.947], [7.262, 6.589, 21.75], [5.019, 9.57, 15.696], [3.757, 9.31, 21.94], [9.007, 3.74, 23.761], [9.065, 4.159, 18.266], [1.982, 4.153, 18.462], [3.76, 7.842, 23.334], [1.991, 9.454, 18.213], [0.258, 7.844, 23.341], [9.009, 5.181, 22.237], [1.966, 0.128, 20.022], [5.51, 1.297, 23.693], [7.259, 7.841, 23.337], [3.758, 1.336, 21.741], [7.884, 5.812, 17.771], [7.261, 9.308, 21.943], [5.51, 6.546, 23.707], [6.052, 10.011, 14.01], [0.257, 2.593, 23.331], [7.233, 3.224, 18.487], [5.51, 10.424, 22.224], [0.261, 6.591, 21.755], [9.007, 8.992, 23.765], [2.007, 10.428, 22.23], [5.506, 3.739, 23.754], [7.227, 6.823, 19.586], [8.628, 8.653, 16.729], [2.066, 7.957, 19.766], [8.943, 5.469, 20.064], [2.007, 1.301, 23.698], [9.007, 10.428, 22.231], [7.289, 1.513, 19.637], [2.012, 5.181, 22.231], [0.457, 3.045, 17.467], [9.005, 1.298, 23.704], [1.858, 2.689, 19.819], [5.557, 5.445, 19.862], [7.76, 4.323, 14.012], [4.09, 6.566, 16.165], [3.25, 9.694, 14.76], [0.162, 0.177, 18.065], [6.545, 1.572, 14.326], [6.672, 3.3, 15.011], [3.07, 7.714, 15.256], [2.169, 9.169, 13.267], [10.184, 2.86, 15.716], [5.817, 4.006, 16.42], [7.974, 9.659, 14.109], [3.254, 7.655, 10.896], [8.568, 3.254, 16.332], [5.083, 3.606, 13.906], [5.254, 2.045, 12.597], [3.787, 8.034, 17.816], [0.315, 5.424, 18.215], [4.111, 0.65, 13.789], [5.842, 6.802, 15.687], [7.677, 7.115, 16.414], [4.706, 1.643, 10.869], [9.254, 0.321, 13.564], [10.35, 4.288, 14.573], [2.174, 10.077, 16.182], [9.201, 9.41, 18.265]]}, "structure_after_r2SCAN": {"cell_angstrom": [10.5, 10.5, 29.0], "elements": "O Si O Si O O Si Si O Si O Si O O O O Si O O O O Si Si O O O Si O O O O O Si O O O O Si O O O O Si O O Si Si Si O O O Si O O Si O O O O O O Si Si O O O O O Si Si Si Si O O O O O Hf O Hf O Hf O O O O Hf O O O Hf O O O Hf Hf O O O O O Hf O O O Hf O O O O O Hf Hf Hf Hf Hf Hf O O Hf O O O O Hf Hf O Hf O O Hf O Hf O O O O Hf Hf Hf O O O O O Nb Nb O O Ti O O Ti O O O O O Ti O O O O Ti O Ti O O Ti", "tags": "1100011110000011101010000110011010101000100101000000110010011111111111001212111211112212122112111112212212221221121221222122121222221111221212111111111111111111111111111", "positions_angstrom": [[10.151, 9.828, 12.205], [7.355, 3.644, 10.661], [5.775, 4.204, 5.496], [0.482, 7.724, 6.139], [7.397, 4.171, 7.506], [2.715, 3.67, 9.919], [5.521, 0.201, 10.567], [4.41, 7.335, 11.98], [4.104, 5.882, 12.661], [7.151, 4.893, 6.059], [1.87, 5.605, 8.374], [2.647, 4.184, 8.385], [4.549, 8.046, 6.397], [10.038, 4.964, 7.371], [6.881, 2.578, 9.547], [6.968, 5.125, 10.198], [6.456, 6.569, 9.757], [0.224, 9.252, 5.595], [7.683, 7.634, 9.584], [6.677, 8.81, 7.51], [4.394, 9.705, 10.035], [1.114, 0.074, 6.047], [10.056, 5.0, 5.739], [2.691, 8.866, 8.3], [0.391, 0.531, 7.416], [1.29, 5.055, 11.673], [1.937, 3.631, 11.336], [0.072, 7.45, 7.715], [1.223, 1.496, 5.266], [10.141, 5.941, 9.86], [8.895, 1.572, 12.235], [8.544, 4.627, 5.235], [2.997, 8.935, 9.891], [0.797, 4.043, 5.259], [0.813, 2.477, 11.399], [3.434, 2.932, 5.55], [6.822, 10.272, 9.693], [5.918, 7.465, 7.028], [4.088, 4.281, 7.649], [10.306, 6.548, 5.257], [8.857, 6.289, 15.036], [8.363, 1.619, 7.601], [0.286, 5.98, 8.395], [6.546, 3.095, 11.929], [2.669, 10.062, 6.101], [9.086, 5.134, 13.934], [9.507, 0.617, 8.223], [7.537, 9.067, 8.856], [5.611, 6.534, 8.32], [2.092, 7.518, 6.087], [8.942, 9.605, 8.328], [4.738, 3.371, 6.453], [8.977, 3.54, 10.699], [9.814, 1.185, 9.713], [7.131, 2.637, 7.99], [1.788, 3.089, 7.513], [9.379, 5.742, 12.464], [5.706, 2.26, 7.223], [6.842, 6.506, 6.091], [3.258, 4.972, 14.969], [1.699, 9.653, 10.541], [9.771, 2.146, 10.996], [3.81, 4.538, 13.504], [5.698, 7.163, 11.038], [3.022, 3.438, 12.55], [6.099, 0.202, 12.098], [9.028, 2.492, 19.417], [0.596, 7.525, 11.7], [1.003, 9.051, 11.877], [0.063, 6.059, 11.418], [1.808, 2.898, 5.875], [3.081, 8.616, 6.735], [8.858, -0.047, 19.773], [1.819, 8.744, 23.45], [6.348, 7.565, 17.594], [5.319, 8.742, 23.446], [5.23, 7.838, 19.664], [0.041, 6.657, 19.296], [7.104, -0.145, 17.894], [3.57, 2.345, 23.012], [5.221, 2.396, 19.624], [3.528, 1.31, 19.348], [5.358, -0.035, 19.768], [3.54, 5.312, 17.673], [3.572, 3.814, 21.622], [7.071, 3.813, 21.631], [5.193, 3.794, 18.135], [1.828, 6.301, 23.395], [0.105, 8.038, 17.8], [0.069, 3.817, 21.634], [7.068, 2.34, 23.017], [4.715, 8.507, 13.079], [3.574, -0.118, 17.974], [8.818, 6.3, 23.402], [3.599, 6.681, 19.332], [0.058, 1.231, 19.35], [10.094, 1.026, 14.747], [8.702, 7.816, 19.324], [1.919, 5.192, 19.776], [1.823, 3.493, 23.442], [7.073, 1.088, 21.431], [5.317, 9.278, 17.987], [3.577, 6.342, 21.436], [0.062, 1.091, 21.436], [3.483, 2.742, 17.795], [5.322, 4.931, 21.919], [0.067, 9.063, 21.637], [7.072, 6.341, 21.44], [5.0, 9.483, 15.73], [3.568, 9.062, 21.63], [8.817, 3.492, 23.45], [8.873, 3.961, 18.038], [1.836, 3.959, 18.17], [3.57, 7.593, 23.023], [1.779, 9.248, 17.95], [0.069, 7.596, 23.03], [8.819, 4.932, 21.926], [1.754, -0.08, 19.738], [5.32, 1.048, 23.382], [7.069, 7.593, 23.026], [3.568, 1.087, 21.431], [7.709, 5.612, 17.529], [7.071, 9.06, 21.632], [5.321, 6.298, 23.396], [6.015, 9.988, 14.046], [0.068, 2.344, 23.02], [7.04, 2.978, 18.175], [5.32, 10.176, 21.913], [0.071, 6.343, 21.445], [8.817, 8.744, 23.454], [1.818, 10.18, 21.919], [5.317, 3.49, 23.443], [7.022, 6.637, 19.303], [8.385, 8.508, 16.494], [1.886, 7.738, 19.462], [8.77, 5.236, 19.777], [1.817, 1.052, 23.387], [8.818, 10.18, 21.92], [7.081, 1.293, 19.34], [1.822, 4.933, 21.92], [0.281, 2.807, 17.252], [8.815, 1.049, 23.393], [1.695, 2.491, 19.524], [5.381, 5.225, 19.619], [7.67, 4.351, 13.885], [4.075, 6.469, 15.954], [3.164, 9.561, 14.565], [-0.01, -0.024, 17.768], [6.513, 1.502, 14.304], [6.66, 3.272, 14.914], [3.07, 7.571, 14.969], [1.964, 9.27, 13.152], [10.071, 2.646, 15.504], [5.722, 4.063, 16.223], [7.904, 9.543, 13.956], [3.221, 7.635, 10.875], [8.424, 3.068, 16.064], [5.043, 3.527, 13.812], [5.232, 1.998, 12.541], [3.607, 7.811, 17.507], [0.137, 5.202, 17.918], [4.064, 0.576, 13.791], [5.798, 6.692, 15.286], [7.534, 6.926, 16.156], [4.701, 1.607, 10.817], [9.165, 0.206, 13.39], [10.274, 4.077, 14.376], [2.045, 9.863, 15.959], [9.025, 9.22, 18.024]]}, "run_times": ["melt and quench of 2 cells with the learned potential PET-MAD, 64 runs (169 atoms): 2,472 to 5,498 s each on 4 vCPUs (AMD EPYC, Intel Xeon).", "r²SCAN relaxation, 127 runs (169 atoms): 113 to 826 s each on 16 vCPUs (AMD EPYC, Intel Xeon).", "HSE06 single point, 4 runs (169 atoms): 507 to 950 s each on 16 vCPUs (AMD EPYC, Intel Xeon)."]}